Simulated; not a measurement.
{"formula": "C30H28N2NiS4", "space_group": "P-1", "property": "refractive index and optical absorption", "method": {"name": "r²SCAN+rVV10 by independent particles, moved to HSE06's gap, without excitons, local fields, phonons or spin–orbit coupling", "program": "dft", "known_error": "In our tests on three crystals of molecules or rare-gas atoms the refractive index was 6 to 9% too high, partly because their relaxed cells are denser than the measured ones."}, "notes": ["The onsets rest on HSE06's gap, which is too narrow in such crystals, and leave out excitons, which lower a real edge and so take back much of that error, or reverse it. In our two tests, that gap lay 0.3 and 0.4 eV above the measured edge of absorption.", "Coordinates of k are in the reciprocal axes of the conventional cell."], "caution": "The crystal's structure or ground state is in some doubt; see the notes after the results.", "values": {"refractive_index_at_long_wavelengths": 1.83, "electronic_permittivity": 3.35, "refractive_index_at_589_nm": 1.88, "refractive_index_at_589_nm_by_polarisation": {"at 54° from b": 1.73, "at 53° from a": 1.82, "at 38° from a": 2.07}, "birefringence_at_long_wavelengths": 0.302, "birefringence_at_589_nm": 0.342, "abbe_number": 23, "onset_of_direct_absorption_at_1_per_μm_eV": 3.86, "onset_above_band_gap_eV": 0.25, "onset_of_direct_absorption_at_10_per_μm_eV": 3.94, "direct_absorption_at_589_nm_per_μm": 0, "efficiency_of_an_ideal_solar_cell_0.5_μm_thick_by_direct_absorption_percent": 0.4}, "structure": {"cell": {"a": 6.312, "b": 10.319, "c": 10.895, "alpha": 75.21, "beta": 83.5, "gamma": 72.55}, "sites": [["N", "2i", 0.4144, 0.125, 0.1665], ["H", "2i", 0.0519, 0.0917, 0.398], ["H", "2i", 0.0388, 0.3901, 0.6123], ["H", "2i", 0.1471, 0.7569, 0.4568], ["H", "2i", 0.1368, 0.6423, 0.1824], ["H", "2i", 0.1682, 0.4282, 0.1101], ["H", "2i", 0.1332, 0.7089, 0.8287], ["H", "2i", 0.1644, 0.4962, 0.7535], ["H", "2i", 0.2841, 0.8439, 0.9125], ["H", "2i", 0.3438, 0.9578, 0.699], ["H", "2i", 0.3669, 0.779, 0.5948], ["H", "2i", 0.4322, 0.3777, 0.5441], ["H", "2i", 0.4684, 0.6806, 0.2507], ["H", "2i", 0.4444, 0.9579, 0.3241], ["H", "2i", 0.4842, 0.2476, -0.0067], ["Ni", "1a", 0, 0, 0], ["C", "2i", 0.0232, 0.2397, 0.5114], ["C", "2i", 0.1353, 0.1539, 0.4307], ["C", "2i", 0.1289, 0.3208, 0.5521], ["C", "2i", 0.2746, 0.0853, 0.1124], ["C", "2i", 0.2957, 0.5637, 0.1832], ["C", "2i", 0.3136, 0.4443, 0.1416], ["C", "2i", 0.2934, 0.6319, 0.825], ["C", "2i", 0.3112, 0.5127, 0.7827], ["C", "2i", 0.3556, 0.1475, 0.391], ["C", "2i", 0.3491, 0.3138, 0.5139], ["C", "2i", 0.4831, 0.5852, 0.2215], ["C", "2i", 0.4619, 0.226, 0.4354], ["C", "2i", 0.4768, 0.0598, 0.2992], ["C", "2i", 0.4593, 0.7822, 0.9099], ["C", "2i", 0.5192, 0.3455, 0.1378], ["S", "2i", 0.137, 0.9636, 0.1862], ["S", "2i", 0.2018, 0.1465, 0.9563]], "relaxed_in": "r²SCAN+rVV10", "starting_structure": "a measured one from the Crystallography Open Database"}, "ground_state": {"method": "r²SCAN+rVV10", "program": "dft", "energy_above_hull_meV_per_atom": 166, "magnetic_order": "none"}, "notes_on_the_results": {"notes": ["Every transition is moved up by 1.70 eV, which makes the least direct gap 3.62 eV, as in HSE06. That is also its band gap, to within 0.02 eV.", "The transition across r²SCAN+rVV10's least direct gap, at the zone-boundary point k = (0, 0.5, 0), is forbidden or nearly so: its Kane energy 2|p|²/m is under 0.01 eV. The first transition at that point whose mean Kane energy is 1 eV or more lies 1.49 eV higher.", "Some polarisation reaches 1 per μm at 3.62 eV, and at 4.17 eV all of them do, a spread of 0.55 eV. The first polarisation lies at 15° from a and the last at 39° from b, 74° apart. In between, the strongest absorption falls back to 0.23 per μm, at 3.82 eV.", "Up to 11 eV, the mean ε₂, smoothed by 0.1 eV, has peaks of 1.1 at 4.3 eV, 2.2 at 5.1 eV and 6.5 at 7.0 eV.", "The remaining notes are on the crystal's structure and ground state.", "Its volume ends 8% smaller than in the measured structure from which it began. The calculation leaves out thermal and zero-point expansion.", "In our tests on crystals of molecules, so narrow a gap in r²SCAN+rVV10 was typically 40 to 50% narrower than HSE06's."]}, "run_times": {"this_property": ["HSE06 single point with band energies (65 atoms, 16 k-points, bands at 5 k-points): 39 s on 32 vCPUs (Intel Xeon).", "r²SCAN+rVV10 single point with independent-particle optics (65 atoms, 36 k-points, 18-point k-mesh for the optics, 263 bands, k·p interpolation between the k-points): 81 s on 16 vCPUs (Intel Xeon).", "r²SCAN+rVV10 single point with independent-particle optics (65 atoms, 36 k-points, 1 k-point for the optics, 90 empty bands): 51 s on 16 vCPUs (Intel Xeon).", "Together these used 56 vCPU-minutes."]}}